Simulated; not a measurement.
{"step": "Ru(CH3C(CH2)CHC(CH2)CH2)* → Ru* + CH3C(CH2)CHC(CH2)CH2*", "face": "Ru(10-15)", "about": "Part of a network of reactions for the thermal atomic layer deposition of Ru on itself. The slab was cut from the crystal at rev-vdW-DF2's lattice (a = 2.711, c = 4.276 Å), and is 7.2 Å thick, with its lowest 50% of atoms held. It has narrow (0001) terraces, between steps of both close-packed sorts. In rev-vdW-DF2's tests of this slab with Cl, CO and an adatom, a finer k-mesh than the energies' moved an energy of adsorption by up to 0.01 eV (0.6%), a wider cell (where the site was the same) by 0.01 eV (0.6%), and more held layers by 0.13 eV (7.0%), where the percentages are of those energies' mean size.", "method": "Plane-wave PAW DFT in our DFT code. rev-vdW-DF2 made the structures and vibrations, from starts that learned potentials proposed, and r²SCAN+rVV10, optB88-vdW and RPBE are single points on those structures. optB88-vdW is close kin to rev-vdW-DF2, so their agreement shows little, and RPBE has no dispersion, so it binds large fragments too weakly. A star marks what is adsorbed. Each fragment is alone in its cell on a clean face, where a film that grows is crowded and rough. Energies are electronic, with no zero-point energy unless they say so. The slab is Ru80, with its lowest 40 atoms held, in a cell of 1.35 nm² by 25 Å, with a dipole correction. Its k-mesh is 2×2 shifted for structures and 3×3 for energies, which are extrapolated from a Gaussian smearing of 0.2 eV. Each energy had a search for lower electronic states. rev-vdW-DF2's also tested for a magnet, and the other methods have spin only where it found one. Wavenumbers are with the slab held still, so by the reduced mass the stretch of a bond to one of its atoms is too low, by up to about half where that atom is much the lighter. Reactants and products are each at their lowest found, and apart, from runs that aren't among those timed here. Atoms count as bonded within 1.22 times the sum of their covalent radii plus 0.1 Å, and hollows of different stacking aren't told apart.", "search": "The learned potential PET-MAD began 32 scans, and refined the lowest, which it also tried at 24 other places. Another learned potential climbed from 32 copies of the lowest tops. DFT tried 2 of the lowest paths, and a lower one may exist. Moves between sites and conformers are taken to be faster than the step. One calculator jumped between all these structures, which is the likely cause of any warning on its trajectory's energy.", "known_errors": ["Against 15 barriers of small molecules on Ru, Rh, Ir and NiAl, derived from measurements (three are those of functionals that match molecular beams, one of them RPBE), the mean absolute error was 0.41 eV (46% of the mean size) in rev-vdW-DF2, 0.50 (55%) in r²SCAN+rVV10, 0.35 (39%) in optB88-vdW and 0.16 (18%) in RPBE. On average rev-vdW-DF2 put the 7 from the gas 0.56 eV (77%) too low, the 5 splittings on the surface 0.29 eV (31%) too low and the 3 recombinations 0.28 eV (22%) too high. In rev-vdW-DF2, 29 differences between them of over 0.2 eV (0.87 on average) were 58% off, and 86% had the right sign. So rev-vdW-DF2 missed our pass mark (0.2 eV and 25%, with differences under 50% off and 85% right in sign). RPBE met it. Trends between faces are barely tested. No measured case had a halogen, a precursor or a large ligand, or was on Mo or a silicide.", "In all 26 whole reactions that were checked against tabulated enthalpies (of metal halides, carbonyls and RuO₄), all four methods put the way from the gaseous precursor to the film too far uphill, by a mean 1.6 to 1.9 eV a molecule (47% to 57% of the mean size). Their spread doesn't show this error, and how it's shared among the steps is unknown.", "A random 162 steps were searched again on PET-MAD alone, about three times as hard and from another seed. In rev-vdW-DF2 its top was over 0.1 eV lower (about 14% of a typical barrier) in 24, and that much higher in 11. Only 10 of the lower ones were converged saddles that lead to the products, and those were at most 0.5 eV lower.", "As a test of the program alone, VASP made r²SCAN+rVV10 single points on the same structures for 1099 steps of smaller fragments without spin. Its barriers differed from our DFT code's by a mean 0.004 eV (0.6% of their mean size), and by at most 0.03."], "top_above_the_reactants_eV": {"rev-vdW-DF2": 0.55, "r²SCAN+rVV10": 0.55, "optB88-vdW": 0.58, "RPBE": 0.72, "range": "0.17 eV, 28% of their mean size (0.03 eV without RPBE)"}, "reaction_energy_eV": {"rev-vdW-DF2": -0.14, "r²SCAN+rVV10": -0.2, "optB88-vdW": -0.08, "RPBE": -0.04, "range": "0.16 eV, 139% of their mean size (0.12 eV without RPBE)", "signs": "agree"}, "rates": {"about": "By transition-state theory, at kT/h over the highest in free energy of the top and the two sides, with no tunnelling, diffusion or count of equivalent paths. Where two fragments meet, a constant is per site, and is to be multiplied by both coverages. The adsorbate's atoms vibrate harmonically on a rigid slab, with imaginary modes and those under 50 cm⁻¹ raised to that, which understates the entropy of what is loosely bound.", "°C": [200, 300, 400], "forward": {"rev-vdW-DF2_zero_point_change_to_the_top_eV": -0.02, "rev-vdW-DF2_prefactor_over_the_top_at_300_°C_per_s": "2.7e+12", "log10_rate_constant_per_s": {"rev-vdW-DF2": [6.7, 7.7, 8.5], "r²SCAN+rVV10": [6.7, 7.7, 8.4], "optB88-vdW": [6.5, 7.5, 8.3], "RPBE": [5.0, 6.3, 7.2], "range": [1.7, 1.4, 1.3], "range_without_RPBE": [0.2, 0.2, 0.2]}}, "backward": {"rev-vdW-DF2_zero_point_change_to_the_top_eV": -0.02, "rev-vdW-DF2_prefactor_over_the_top_at_300_°C_per_s": "1.1e+12", "log10_rate_constant_per_s": {"rev-vdW-DF2": [4.9, 6.1, 7.0], "r²SCAN+rVV10": [4.2, 5.6, 6.5], "optB88-vdW": [5.3, 6.5, 7.3], "RPBE": [4.2, 5.6, 6.5], "range": [1.1, 0.9, 0.8], "range_without_RPBE": [1.1, 0.9, 0.8]}}}, "in_rev-vdW-DF2": {"apart": {"Ru(CH3C(CH2)CHC(CH2)CH2)*": "Ru to 5 Ru; C to 1 Ru (×4)", "Ru*": "Ru to 5 Ru", "CH3C(CH2)CHC(CH2)CH2*": "C to 1 Ru (×5); C to 2 Ru"}, "along_the_path": {"before": {"eV_against_the_top_on_the_structures_mesh": -0.09, "parting_Ru1–C15_Å": 2.74, "bonded": "Ru to 5 Ru; C to 1 Ru (×6)"}, "top": {"eV_against_the_top_on_the_structures_mesh": 0.0, "parting_Ru1–C15_Å": 2.83, "bonded": "Ru to 5 Ru; C to 1 Ru (×6)"}}, "at_the_top": {"bonds_to_the_slab_Å": {"Ru1–Ru(s)": [2.45, 2.46, 2.47, 2.69, 2.74], "C2–Ru(s)": [2.26], "C5–Ru(s)": [2.16], "C6–Ru(s)": [2.2], "C9–Ru(s)": [2.28], "C11–Ru(s)": [2.23], "C12–Ru(s)": [2.27]}, "own_bonds_Å": {"C2–C5": 1.44, "C5–C6": 1.44, "C5–C9": 1.47, "C9–C11": 1.43, "C11–C12": 1.47, "C11–C15": 1.51}, "bader_charge_e": -0.53, "bader_charges_e": {"Ru1": -0.01, "C2": -0.15, "C5": -0.07, "C6": -0.15, "C9": -0.11, "C11": -0.09, "C12": -0.2, "C15": 0.01}, "work_function_eV": {"clean": 4.87, "with_it": 4.14}, "d_band_centre_of_the_bonded_atoms_when_clean_eV": -1.43, "largest_move_of_a_slab_atom_Å": 0.11, "wavenumbers_cm-1": "56i 69 90 130 135 148 191 222 230 287 294 305 337 367 395 432 487 541 581 650 697 729 768 817 858 877 890 916 940 959 987 990 1039 1162 1262 1300 1323 1356 1374 1383 1408 1427 1441 1458 2647 2909 2939 2985 2999 3003 3033 3070 3080 3129", "structure_Å": "Ru1 0.00 0.00 0.48; C2 3.86 -4.25 1.88; H3 3.66 -5.27 2.22; H4 4.91 -3.94 1.96; C5 2.82 -3.27 2.03; C6 1.51 -3.81 1.73; H7 0.64 -3.16 1.65; H8 1.29 -4.83 2.03; C9 3.18 -1.86 1.96; H10 4.27 -1.67 1.98; C11 2.33 -0.72 2.14; C12 2.88 0.62 1.86; H13 3.97 0.69 1.89; H14 2.40 1.43 2.44; C15 1.08 -0.77 2.99; H16 1.30 -0.35 3.98; H17 0.26 -0.09 2.61; H18 0.66 -1.77 3.11; Ru(s) -0.06 1.45 -1.49; Ru(s) 0.25 -1.42 -1.51; Ru(s) -2.18 -0.24 -0.65; Ru(s) 2.13 1.55 -0.07; Ru(s) 2.45 -1.09 -0.06; Ru(s) 2.78 -3.82 -0.06"}}, "run_times": ["a search for a fragment's poses with the learned potential PET-MAD (98 atoms): 934 s on 16 vCPUs (Intel Xeon).", "a search for a step's saddles with the learned potential PET-MAD (98 atoms): 2,082 s on 16 vCPUs (AMD EPYC).", "rev-vdW-DF2 search for a saddle and its ends in our DFT code, with the learned potential PET-MAD choosing the steps, 2 runs (98 atoms): 978 to 1,375 s each on 16 vCPUs (AMD EPYC).", "rev-vdW-DF2 relaxation of a slab in our DFT code (80 atoms): 45 s on 16 vCPUs (AMD EPYC).", "rev-vdW-DF2 single point on a slab in our DFT code, with a search for lower electronic states, 3 runs (80 to 98 atoms): 31 to 680 s each on 16 vCPUs (AMD EPYC).", "r²SCAN+rVV10 single point on a slab in our DFT code, with a search for lower electronic states, 2 runs (80 to 98 atoms): 170 to 616 s each on 16 vCPUs (AMD EPYC, Intel Xeon).", "optB88-vdW single point on a slab in our DFT code, with a search for lower electronic states, 2 runs (80 to 98 atoms): 45 to 86 s each on 16 vCPUs (AMD EPYC).", "RPBE single point on a slab in our DFT code, with a search for lower electronic states, 2 runs (80 to 98 atoms): 39 to 54 s each on 16 vCPUs (AMD EPYC).", "searches for saddles and their ends with a learned potential, and not DFT (98 atoms): 20 s on one shared H100.", "rev-vdW-DF2 force constants of an adsorbate by finite differences in our DFT code, 3 runs (98 atoms): 991 to 4,191 s each on 16 vCPUs (AMD EPYC, Intel Xeon)."]}